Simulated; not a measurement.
{"title": "Further dissociation, on bare Ir(111): first MoCl₅ dissociates at its bond to Cl; and in this step the fragment gives Cl to the face", "sort": "further dissociation", "process": "Steps of this sort occur in chemical vapour and atomic layer deposition. These molecules and this surface are one of many combinations that were calculated for comparison, and need not be a working process.", "equation": "MoCl₄* → MoCl₃* + Cl*", "notation": "A star marks what is bound to the surface.", "surface": "bare Ir(111), carrying the product of MoCl₅ → MoCl₄* + Cl*. Its Mo atom is bonded to four Ir of the face's own", "molecules": ["MoCl₅, molybdenum pentachloride"], "series": [{"series": "on several surfaces: first MoCl₅ dissociates at its bond to Cl; and in this step the fragment gives Cl to the face", "what_changes": "the surface", "here": "bare Ir(111)"}, {"series": "on bare Ir(111): first MCl₅ dissociates at its bond to Cl; and in this step the fragment gives Cl to the face", "what_changes": "the central atom M", "here": "Mo"}, {"series": "on bare Ir(111): first a precursor of Mo dissociates at its bond to Cl; and in this step the fragment gives Cl to the face", "what_changes": "the rest of the precursor", "here": "MoCl₅"}, {"series": "on bare Ir(111): MoCl₅ loses one Cl after another, the first as it arrives from the gas", "what_changes": "the number of ligands already lost", "here": 1}], "method": {"slab": "The slab was cut from the bulk crystal, with 4 atomic layers. The lowest 2 are held at the bulk's places. The cell has r²SCAN+rVV10's own lattice constants. For this record DFT relaxed all but the 32 held atoms of the slab's 70 (Ir₆₄MoCl₅), in a periodic cell of 10.84 by 10.84 Å at 120° (1.02 nm²) that is 22.5 Å high.", "dft": "Plane-wave PAW DFT in our DFT code, with a cutoff of 570 eV (around which the plane waves fade out), a 3×3 mesh of k-points shifted from Γ by 0.5 and 0.5 of a step, Gaussian smearing of 0.2 eV and a dipole correction. Structures were converged on r²SCAN+rVV10's own forces, to 0.03 eV/Å unless a doubt says otherwise, by our optimiser, in which a learned potential only chooses the next point. Each energy is then a single point with a search for lower electronic states, magnetic ones included. The values in rev-vdW-DF2 and RPBE are such single points on r²SCAN+rVV10's structures, and not those methods' own minima or saddles. RPBE has no dispersion term, so can put a state that dispersion binds, as it does a large adsorbed molecule, far too high.", "search": "Paths were searched with the potential PET-MAD (PET-MAD-S 1.6, learned from r²SCAN without spin), with D3(BJ) added. From 12 choices of reacting atoms it relaxed 211 poses with the bonds half made, tried to climb from 30 of them to saddles, and drove the bonds from 20 other starts, and found 33 paths, repeats included. The choices were of these sorts: towards an Ir atom bonded to one Cl, nine Ir and one Mo; towards an Ir atom bonded to nine Ir; towards an Ir atom bonded to one Cl and nine Ir; towards an Ir atom bonded to nine Ir and one Mo. A second learned potential made 149 further searches for saddles. The path that is given began as the second potential's proposal. 7 of the lowest paths were then tried in DFT. The record gives one that runs downhill from the gas if there is one, and otherwise the lowest, preferring those without side reactions. A lower path, or another reaction altogether, may exist.", "zero_point_terms": "They are harmonic, from the vibrations of 8 atoms at and around the reacting bonds, with all the others held. Each is for r²SCAN+rVV10's own states, and needn't suit a method whose value is between others."}, "known_errors": ["This sort of step hasn't been checked against measurements. Where 17 of our saddles' energies from the gas were set against experiments, mostly for small molecules on silicon and metals, r²SCAN+rVV10 was off by 0.38 eV on average (70% of their mean size), and too low in 16. On the same structures the error was 0.30 eV (55%) in rev-vdW-DF2, 0.28 eV (51%) in RPBE.", "In 97 random steps of this kind, searched with one potential, a second search with twice the tries found a path more than 0.1 eV lower, or one with no barrier, in 16, where barriers averaged 0.9 eV. Three slower ones hadn't ended, and neither search can find a mechanism that wasn't among its routes.", "On our structures, mostly of non-metals, VASP's single points repeated 133 of r²SCAN+rVV10's barriers to 0.008 eV on average (1% of their mean size), and 159 reaction energies to 0.012 eV (1%). A finer k-mesh moved such values by under 0.01 eV on average (under 1%), and by 0.17 eV at most.", "Energies are electronic ones, extrapolated to no smearing, with no zero-point, thermal or entropy terms and no spin–orbit coupling. They hold for this slab and coverage, and the slab's size wasn't varied for this case."], "reacting_bonds": {"site_and_mechanism": "towards an Ir atom bonded to nine Ir", "bonds_to_break": ["Mo65–Cl70"], "pairs_that_the_search_drew_together": ["Cl70–Ir62"]}, "outcome": "No saddle was found, and the barrier is unknown. The path that ran downhill began 0.39 eV above the surface before the step, and the way there wasn't calculated.", "values": [{"quantity": "barrier", "definition": "No saddle was found, in r²SCAN+rVV10. The other methods didn't test that.", "eV": null}, {"quantity": "reaction energy", "definition": "The energy of the path's end less that of the surface before the step. It's negative where the step releases energy. The product is the minimum in which this path ends, and may not be the lowest.", "eV": {"r²SCAN+rVV10": 0.15, "rev-vdW-DF2": 0.02, "RPBE": 0.08}, "agreement": "The slab's 2 methods with dispersion agree on the sign, and span 0.13 eV, or 87% of r²SCAN+rVV10's value. RPBE, without dispersion, has the same sign as r²SCAN+rVV10.", "zero_point_term_to_add_eV": {"r²SCAN+rVV10": -0.01}}], "notes": ["A separate search over sites and conformers found no product of this equation alone that lies more than 0.05 eV below this path's."], "states": {"about": "All of these are r²SCAN+rVV10's, unless a key names another method. An atom's number is its place in the cell, and a bonded neighbour is any atom within about 1.3 times the sum of the covalent radii, which at a saddle can be a mere contact. Energies count from the surface before the step, with any arriving gas far away. Atoms' moments are Hirshfeld's. A d band's centre is taken from 10 eV below the Fermi level to 5 eV above. The dipole is the whole cell's, and is positive where its positive end is on top.", "in_order": [{"state": "the surface before the step", "is": "a minimum", "energy_eV": 0.0, "lengths_Å": {"Mo65–Cl70": 2.4, "Cl70–Ir62": 3.51}, "bonded_neighbours_Å": {"Ir62": "9 Ir at 2.65 to 2.76", "Mo65": "Cl69 2.28, Cl70 2.40, Cl66 2.43, Cl68 2.44, Ir53 2.31, Ir57 2.92, Ir58 3.24", "Cl70": "Mo65 2.40, Ir57 2.43"}, "bader_charges_e": {"Ir62": -0.04, "Mo65": 1.61, "Cl70": -0.45}, "moments_muB": {"cell": 1.02, "Ir62": -0.01, "Mo65": 0.95, "Cl70": 0.03}, "work_function_eV": 5.51, "d_band_centres_from_the_fermi_level_eV": {"Ir62": -2.46, "Mo65": -0.78}, "dipole_e_Å": 0.07}, {"state": "the path's start", "is": "a minimum", "energy_eV": 0.39, "lengths_Å": {"Mo65–Cl70": 2.6, "Cl70–Ir62": 2.39}, "other_bonds_since_the_reactants": "Ir57–Cl70 parted"}, {"state": "the path's end", "is": "a minimum", "energy_eV": 0.15, "lengths_Å": {"Mo65–Cl70": 4.83, "Cl70–Ir62": 2.45}, "bonded_neighbours_Å": {"Ir62": "Cl70 2.45, 9 Ir at 2.66 to 2.78", "Mo65": "Cl69 2.34, Cl66 2.39, Cl68 2.43, Ir57 2.38, Ir53 2.41, Ir58 3.02, Ir56 3.19", "Cl70": "Ir51 2.44, Ir62 2.45"}, "bader_charges_e": {"Ir62": 0.08, "Mo65": 1.49, "Cl70": -0.38}, "moments_muB": {"cell": 0.43, "Ir62": -0.01, "Mo65": 0.43, "Cl70": 0.0}, "work_function_eV": 5.8, "dipole_e_Å": -0.1, "other_bonds_since_the_reactants": "Ir51–Cl70 formed, and Ir57–Cl70 parted"}]}, "structures": {"about": "Positions in Å of the reacting groups and the atoms that hold them, with the vacuum along +z. The slab is periodic in its plane, so two bonded atoms may be printed a cell apart. The minima and saddles are r²SCAN+rVV10's.", "the path's start": "Ir51 8.16 10.93 12.56; Ir53 2.69 6.28 12.67; Ir56 4.07 3.88 12.63; Ir57 5.48 6.23 12.60; Ir58 4.03 8.64 12.69; Ir62 6.81 8.60 12.65; Mo65 4.32 6.73 14.69; Cl66 3.38 8.93 15.00; Cl68 4.11 4.28 14.97; Cl69 4.47 6.54 17.00; Cl70 6.48 8.16 14.97", "the path's end": "Ir51 8.16 10.92 12.59; Ir53 2.62 6.24 12.72; Ir56 4.07 3.87 12.63; Ir57 5.52 6.23 12.72; Ir58 4.05 8.65 12.65; Ir62 6.82 8.59 12.60; Mo65 4.10 6.36 14.62; Cl66 4.03 8.72 15.02; Cl68 4.03 3.96 14.99; Cl69 4.31 6.29 16.95; Cl70 7.53 9.75 14.64"}, "run_times": ["search for the lowest product with the learned potential PET-MAD and D3(BJ), 2 runs (70 atoms): 302 to 421 s each on 16 vCPUs (AMD EPYC, Intel Xeon).", "first guesses at the step's saddles with the learned potential PET-MAD and D3(BJ), 2 runs (70 atoms): 254 to 445 s each on 16 vCPUs (AMD EPYC).", "relaxations with a learned potential, and not DFT, 2 runs (70 atoms): 18 to 44 s each on one shared H100.", "checks of the proposed structures with the learned potential PET-MAD and D3(BJ), 3 runs (70 atoms): 19 to 129 s each on 8 vCPUs (AMD EPYC, Intel Xeon).", "r²SCAN+rVV10 relaxation in our DFT code, with the learned potential PET-MAD choosing the steps, 10 runs (64 to 70 atoms): 104 to 4,871 s each on 16 vCPUs (AMD EPYC, AMD EPYC 9755, Intel Xeon).", "r²SCAN+rVV10 single point in our DFT code, with a search for lower electronic states, 12 runs (64 to 70 atoms): 474 to 1,968 s each on 16 vCPUs (AMD EPYC, AMD EPYC 9755, Intel Xeon, Intel Xeon 6975P-C).", "r²SCAN+rVV10 relaxation of a molecule in our DFT code, with the learned potential PET-MAD choosing the steps (6 atoms): 125 s on 8 vCPUs (Intel Xeon).", "r²SCAN+rVV10 single point of a molecule in our DFT code, with a search for lower electronic states (6 atoms): 79 s on 8 vCPUs (Intel Xeon).", "search for the step's paths with the learned potential PET-MAD and D3(BJ) (70 atoms): 2,840 s on 16 vCPUs (AMD EPYC).", "searches for saddles and their ends with a learned potential, and not DFT, 3 runs (70 atoms): 19 to 112 s each on one shared H100.", "turning groups about their bonds, with no energies: 3 s on 4 vCPUs (AMD EPYC).", "r²SCAN+rVV10 search for saddles and their ends in our DFT code, with the learned potential PET-MAD choosing the steps (70 atoms): 54,531 s on 16 vCPUs (Intel Xeon).", "rev-vdW-DF2 single point in our DFT code, with a search for lower electronic states, 2 runs (70 atoms): 306 to 596 s each on 16 vCPUs (AMD EPYC, Intel Xeon 6975P-C).", "RPBE single point in our DFT code, with a search for lower electronic states, 2 runs (70 atoms): 371 to 436 s each on 16 vCPUs (Intel Xeon).", "r²SCAN+rVV10 force constants by finite differences in our DFT code, 2 runs (70 atoms): 2,559 to 5,641 s each on 16 vCPUs (AMD EPYC, Intel Xeon)."]}